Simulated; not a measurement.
{"formula": "La2TeO6", "space_group": "P2_12_12_1", "property": "phonon spectrum", "method": {"name": "harmonic phonons by finite displacements in r²SCAN", "program": "The DFT code for the forces and phonopy 4.13 for the interpolation, with our own scripts for the force constants and sums", "known_error": "In our tests of r²SCAN on insulators without moments, the highest optical frequency at Γ, without any longitudinal shift, was typically 1.3% from the measured one (91 crystals) and the entropy at 298 K 1.2% (62), with nine in ten within about 6 and 4%, but one soft polar mode was 30% too low."}, "notes": ["The force constants are from frozen waves at 8 distinct wavevectors, on a superlattice that is at least 11 Å across.", "The LO–TO splitting is from Born charges and ε∞ found by perturbation theory with r²SCAN.", "The optical frequencies at Γ are without the shift of the longitudinal modes.", "The sums over the modes are given whether or not the crystal survives to each temperature, and leave out anharmonicity and thermal expansion.", "An instability between the calculated wavevectors could be missed, as could a weak one to a uniform strain.", "The Debye temperature is that of a Debye spectrum with the same mean frequency, and can lie far from the usual one, which rests on the sound waves.", "The dispersion's lines are in the reciprocal axes of the conventional cell, and run from Γ up to the wave that doubles the primitive cell. A point with * is interpolated, which is least sure for the lowest branches, and can make a real mode imaginary. At ζ = 0 the longitudinal modes have their shift for that direction. Only the lowest and the highest modes are listed, and … stands for the rest.", "Wavevectors q are in the reciprocal axes of the conventional cell.", "The values leave out spin–orbit coupling.", "The remaining notes are on the crystal's structure and ground state.", "The gap in r²SCAN is typically 20 to 30% too narrow, by our tests."], "caution": "The crystal's structure or ground state is in some doubt; see the notes after the results.", "values": {"has_imaginary_modes": false, "highest_frequency_cm-1": 726, "optical_frequencies_at_gamma_cm-1": [62, 70, 79, 85, 87, 92, 96, 99, 101, 106, 107, 109, 118, 121, 122, 124, 126, 128, 137, 139, 143, 143, 147, 151, 160, 164, 165, 167, 170, 170, 173, 177, 177, 184, 184, 186, 198, 222, 222, 226, 231, 235, 241, 242, 246, 275, 278, 289, 294, 299, 305, 306, 307, 308, 311, 321, 325, 348, 351, 365, 368, 375, 376, 385, 390, 402, 409, 428, 433, 440, 450, 452, 460, 462, 482, 482, 493, 501, 521, 521, 527, 528, 534, 554, 559, 559, 577, 579, 589, 606, 609, 610, 617, 621, 621, 636, 646, 648, 653, 679, 687, 702, 703, 708, 723], "highest_longitudinal_frequency_at_gamma_cm-1": 726, "frequencies_at_zone_boundary_cm-1": {"q = (0, 0, 1/2)": [41, 41, 45, 45, 80, 80, 87, 87, 90, 90, 99, 99, 107, 107, 113, 113, 118, 118, 130, 130, 133, 133, 139, 139, 140, 140, 151, 151, 161, 161, 169, 169, 172, 172, 180, 180, 185, 185, 202, 202, 225, 225, 232, 232, 242, 242, 251, 251, 277, 277, 294, 294, 301, 301, 306, 306, 314, 314, 318, 318, 350, 350, 369, 369, 376, 376, 390, 390, 418, 418, 433, 433, 451, 451, 460, 460, 478, 478, 496, 496, 515, 515, 528, 528, 536, 536, 558, 558, 570, 570, 583, 583, 606, 606, 615, 615, 621, 621, 645, 645, 671, 671, 683, 683, 706, 706, 724, 724], "q = (0, 1/2, 0)": [42, 42, 52, 52, 80, 80, 82, 82, 88, 88, 97, 97, 109, 109, 114, 114, 116, 116, 123, 123, 131, 131, 140, 140, 151, 151, 154, 154, 165, 165, 169, 169, 177, 177, 179, 179, 188, 188, 197, 197, 224, 224, 228, 228, 241, 241, 242, 242, 280, 280, 287, 287, 303, 303, 305, 305, 308, 308, 324, 324, 361, 361, 365, 365, 381, 381, 388, 388, 402, 402, 442, 442, 446, 446, 462, 462, 480, 480, 498, 498, 509, 509, 523, 523, 540, 540, 555, 555, 566, 566, 589, 589, 611, 611, 614, 614, 630, 630, 639, 639, 671, 671, 691, 691, 703, 703, 718, 718], "q = (1/2, 0, 0)": [58, 58, 78, 78, 82, 82, 84, 84, 88, 88, 95, 95, 104, 104, 112, 112, 117, 117, 127, 127, 132, 132, 138, 138, 148, 148, 152, 152, 160, 160, 171, 171, 175, 175, 186, 186, 189, 189, 195, 195, 223, 223, 231, 231, 234, 234, 244, 244, 269, 269, 284, 284, 298, 298, 308, 308, 315, 315, 320, 320, 355, 355, 378, 378, 400, 400, 408, 408, 413, 413, 428, 428, 440, 440, 444, 444, 469, 469, 482, 482, 512, 512, 534, 534, 549, 549, 566, 566, 575, 575, 598, 598, 603, 603, 608, 608, 624, 624, 657, 657, 675, 675, 681, 681, 700, 700, 707, 707], "q = (1/2, 1/2, 0)": [61, 61, 71, 71, 85, 85, 85, 85, 91, 91, 94, 94, 103, 103, 113, 113, 120, 120, 124, 124, 132, 132, 140, 140, 149, 149, 149, 149, 167, 167, 167, 167, 181, 181, 183, 183, 184, 184, 191, 191, 226, 226, 231, 231, 237, 237, 241, 241, 275, 275, 275, 275, 301, 301, 308, 308, 316, 316, 318, 318, 368, 368, 371, 371, 401, 401, 407, 407, 416, 416, 419, 419, 443, 443, 446, 446, 469, 469, 479, 479, 514, 514, 530, 530, 560, 560, 560, 560, 580, 580, 589, 589, 604, 604, 605, 605, 634, 634, 647, 647, 676, 676, 684, 684, 700, 700, 707, 707], "q = (0, 1/2, 1/2)": [61, 61, 62, 62, 68, 68, 72, 72, 94, 94, 103, 103, 110, 110, 114, 114, 121, 121, 122, 122, 128, 128, 136, 136, 142, 142, 145, 145, 167, 167, 170, 170, 174, 174, 174, 174, 195, 195, 201, 201, 223, 223, 233, 233, 240, 240, 244, 244, 283, 283, 284, 284, 303, 303, 303, 303, 316, 316, 317, 317, 361, 361, 365, 365, 382, 382, 382, 382, 418, 418, 430, 430, 453, 453, 461, 461, 481, 481, 495, 495, 510, 510, 521, 521, 540, 540, 555, 555, 572, 572, 584, 584, 611, 611, 614, 614, 633, 633, 636, 636, 679, 679, 679, 679, 707, 707, 717, 717], "q = (1/2, 0, 1/2)": [62, 62, 73, 73, 81, 81, 83, 83, 97, 97, 98, 98, 101, 101, 104, 104, 118, 118, 126, 126, 135, 135, 136, 136, 149, 149, 152, 152, 166, 166, 172, 172, 175, 175, 179, 179, 188, 188, 195, 195, 226, 226, 231, 231, 233, 233, 244, 244, 269, 269, 284, 284, 301, 301, 306, 306, 315, 315, 317, 317, 357, 357, 379, 379, 401, 401, 404, 404, 416, 416, 429, 429, 441, 441, 445, 445, 472, 472, 474, 474, 518, 518, 533, 533, 548, 548, 569, 569, 573, 573, 597, 597, 603, 603, 606, 606, 627, 627, 651, 651, 675, 675, 684, 684, 702, 702, 706, 706], "q = (1/2, 1/2, 1/2)": [68, 68, 68, 68, 79, 79, 79, 79, 94, 94, 94, 94, 109, 109, 109, 109, 120, 120, 120, 120, 137, 137, 137, 137, 151, 151, 151, 151, 168, 168, 168, 168, 179, 179, 179, 179, 187, 187, 187, 187, 230, 230, 230, 230, 238, 238, 238, 238, 275, 275, 275, 275, 306, 306, 306, 306, 314, 314, 314, 314, 371, 371, 371, 371, 403, 403, 403, 403, 418, 418, 418, 418, 446, 446, 446, 446, 472, 472, 472, 472, 524, 524, 524, 524, 558, 558, 558, 558, 586, 586, 586, 586, 603, 603, 603, 603, 640, 640, 640, 640, 681, 681, 681, 681, 704, 704, 704, 704]}, "dispersion_cm-1": {"(ζ, 0, 0)": {"ζ = 0": [0, 0, 0, 62, 70, 79, 85, 87, 92, 96, 100, 101, 107, 107, 109, 118, 121, "…", 699, 702, 703, 708, 726], "ζ = 1/4*": [42, 46, 68, 72, 78, 81, 87, 89, 92, 98, 100, 100, 103, 105, 109, "…", 694, 700, 703, 708, 717], "ζ = 1/2": [58, 58, 78, 78, 82, 82, 84, 84, 88, 88, 95, 95, 104, 104, 112, 112, 117, 117, 127, 127, 132, 132, 138, 138, 148, 148, 152, 152, 160, 160, "…", 657, 657, 675, 675, 681, 681, 700, 700, 707, 707]}, "(0, ζ, 0)": {"ζ = 0": [0, 0, 0, 62, 70, 79, 85, 87, 93, 96, 99, 101, 106, 107, 109, 118, 121, "…", 694, 702, 703, 716, 723], "ζ = 1/4*": [22, 27, 45, 57, 73, 73, 81, 85, 91, 98, 99, 100, 105, 108, 108, "…", 693, 702, 703, 717, 721], "ζ = 1/2": [42, 42, 52, 52, 80, 80, 83, 83, 88, 88, 97, 97, 109, 109, 114, 114, 116, 116, 123, 123, 131, 131, 140, 140, 151, 151, 154, 154, 165, 165, "…", 639, 639, 671, 671, 691, 691, 703, 703, 718, 718]}, "(0, 0, ζ)": {"ζ = 0": [0, 0, 0, 62, 70, 79, 85, 87, 92, 96, 99, 101, 106, 109, 110, 118, 121, "…", 687, 703, 708, 723, 726], "ζ = 1/4*": [21, 23, 41, 60, 67, 73, 85, 88, 94, 97, 100, 105, 106, 106, 113, "…", 685, 704, 707, 723, 726], "ζ = 1/2": [41, 41, 45, 45, 80, 80, 87, 87, 90, 90, 99, 99, 107, 107, 113, 113, 118, 118, 130, 130, 133, 133, 139, 139, 140, 140, 151, 151, 161, 161, "…", 645, 645, 671, 671, 683, 683, 706, 706, 724, 724]}}, "density_of_states": {"bin_width_cm-1": 40, "percent_of_modes": [0, 5, 11, 9, 11, 6, 4, 8, 2, 5, 5, 6, 3, 5, 4, 6, 4, 5, 0]}, "mean_frequency_cm-1": 335, "mean_frequency_by_element_cm-1": {"La": 136, "Te": 256, "O": 415}, "debye_temperature_of_the_mean_frequency_K": 643, "widest_gap_cm-1": 22, "branch_groups": [{"branches": 40, "range_cm-1": [0, 211], "kinetic_energy_percent": {"La": 55, "O": 29, "Te": 16}}, {"branches": 8, "range_cm-1": [220, 256], "kinetic_energy_percent": {"O": 64, "Te": 18, "La": 18}}, {"branches": 12, "range_cm-1": [269, 326], "kinetic_energy_percent": {"O": 93}}, {"branches": 48, "range_cm-1": [348, 726], "kinetic_energy_percent": {"O": 91}}], "zero_point_energy_meV_per_atom": 62.4, "vibrational_free_energy_meV_per_atom": {"50 K": 62, "100 K": 60, "200 K": 49, "298 K": 31, "600 K": -63, "1000 K": -242}, "vibrational_entropy_J_per_K_mol_atoms": {"50 K": 1.7, "100 K": 6.0, "200 K": 14.5, "298 K": 21.6, "600 K": 36.8, "1000 K": 49.0}, "isochoric_heat_capacity_J_per_K_mol_atoms": {"50 K": 3.8, "100 K": 8.9, "200 K": 15.8, "298 K": 19.5, "600 K": 23.3, "1000 K": 24.3}, "isochoric_specific_heat_at_298_K_J_per_g_K": 0.35, "mean_on_site_force_constant_N_per_m": {"La": 191, "Te": 728, "O": 193}, "rms_displacement_along_one_axis_at_298_K_Å": {"La": 0.072, "Te": 0.063, "O": 0.094}, "rms_displacement_along_one_axis_at_0_K_Å": {"La": 0.033, "Te": 0.029, "O": 0.059}, "rms_displacement_by_axis_at_298_K_Å": {"La": {"a": 0.072, "b": 0.073, "c": 0.072}, "Te": {"a": 0.06, "b": 0.064, "c": 0.064}, "O": {"a": 0.095, "b": 0.096, "c": 0.092}}}, "structure": {"cell": {"a": 5.527, "b": 9.481, "c": 10.396}, "sites": [["La", "4a", 0.0266, 0.1049, 0.4555], ["La", "4a", 0.0283, 0.2179, 0.8588], ["Te", "4a", 0.0407, 0.496, 0.3603], ["O", "4a", 0.0671, 0.8535, 0.0202], ["O", "4a", 0.1678, 0.9462, 0.2788], ["O", "4a", 0.176, 0.6341, 0.2472], ["O", "4a", 0.2018, 0.6371, 0.8252], ["O", "4a", 0.2157, 0.1115, 0.064], ["O", "4a", 0.2469, 0.5843, 0.491]], "relaxed_in": "r²SCAN", "starting_structure": "a calculated one from the Materials Project"}, "ground_state": {"method": "r²SCAN", "program": "dft", "energy_above_hull_meV_per_atom": 0, "magnetic_order": "none"}, "notes_on_the_results": {"notes": ["The zone's boundary is listed only where a wave doubles the cell. The softest mode there has 58% of its kinetic energy on La, 24% on Te and 18% on O, and moves the atoms mostly along b.", "The remaining notes are on the crystal's structure and ground state.", "Learned potentials relaxed some other structures of this formula and put them higher, and DFT didn't calculate them, so one may still be lower."]}, "run_times": {"this_property": ["r²SCAN single point (36 atoms, 32 k-points): 91 s on 4 vCPUs (AMD EPYC).", "r²SCAN single point, 246 runs: from 21 s (36 atoms, 32 k-points) to 1.9 min (72 atoms, 16 k-points) on 16 vCPUs, summing to 3.2 h.", "r²SCAN DFPT permittivity and Born charges with their ground state (36 atoms, 24 k-points, further k-points of its own for the field's response): 38 s on 16 vCPUs (AMD EPYC).", "phonopy, phonon spectrum and thermal properties from given force constants (36 atoms): 7 s on 4 vCPUs (AMD EPYC).", "phonopy, phonon density of states from given force constants (36 atoms): 3 s on 4 vCPUs (AMD EPYC).", "phonopy, phonon dispersion from given force constants (36 atoms): 2 s on 4 vCPUs (AMD EPYC).", "Together these used 52 vCPU-hours."]}}